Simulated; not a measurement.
{"formula": "BaNb2O6", "space_group": "Pmma", "property": "surface energy and band edges", "of": {"face": "(2 0 1)", "terminations": ["NbO, with 2 O at 0.48 Å beneath it as cut", "O, with Ba at 0.54 Å beneath it as cut"]}, "method": {"name": "r²SCAN on a slab", "program": "dft"}, "notes": ["The cut breaks 7.9 Ba–O (2.80 to 3.34 Å) and 6.3 Nb–O (1.94 to 2.06 Å) bonds per nm², for the two new faces together.", "The slab's two sides differ, so its energy and stress are their means, and any pair of numbers is in the order of the terminations.", "The slab is bare and stoichiometric. A learned potential (PET-OMat) chose its cut.", "The remaining notes are on the crystal's structure and ground state.", "A real form can lie above another if it is made at high pressure or temperature. DFT can also misrank two forms, as r²SCAN puts rutile above anatase, and hcp Co above bcc.", "The gap in r²SCAN is typically 20 to 30% too narrow, by our tests."], "caution": "Some of these results are doubtful; see the notes after them.", "structure": {"cell": {"a": 10.503, "b": 3.924, "c": 6.163}, "sites": [["Ba", "2e", 0.25, 0, 0.1831], ["Nb", "4j", 0.0774, 0.5, 0.7147], ["O", "2b", 0, 0.5, 0], ["O", "2f", 0.25, 0.5, 0.8437], ["O", "4i", 0.0845, 0, 0.7205], ["O", "4j", 0.1077, 0.5, 0.3969]], "relaxed_in": "r²SCAN", "starting_structure": "a calculated one from the Materials Project", "slab": {"atoms": 90, "thickness_A": 20.0, "surface_cell": {"a": 3.92, "b": 16.19, "gamma": 90.0}}}, "values": {"mean_surface_energy_J_per_m2": null, "ionisation_energy_eV": null, "electron_affinity_eV": null}, "ground_state": {"method": "r²SCAN", "program": "dft", "energy_above_hull_meV_per_atom": 36, "magnetic_order": "none"}, "notes_on_the_results": {"notes": ["As cut, the slab has an electric field inside, from a polar cut or from charge that passes between its sides, and it wasn't relaxed. Another termination of this face needn't have one. Such a field tilts a slab's levels, and makes its energy depend on its thickness. So its figures are unreliable, and none is given as a value.", "The remaining notes are on the crystal's structure and ground state.", "The crystal lies 36 meV per atom above another structure of this formula, a measured one (COD 1534920) in space group P2_1/c."], "on_the_method": {"known_error": "None applies, since it gives no value."}}, "run_times": {"this_property": ["The learned potential PET-OMat, first guess at the structure, which DFT may not use (18 atoms): 7 s on 4 vCPUs (Intel Xeon).", "The learned potential PET-OMat, screening and relaxations of candidate slabs, 4 runs (at most 128 atoms): from 3.0 min (1 face) to 16 min (12 faces) on 16 vCPUs (AMD EPYC), summing to 31 min.", "r²SCAN relaxation in a fixed cell, 8 runs (cell with vacuum): from 23 s (36 atoms, 10 k-points, 9 steps) to 95 s (72 atoms, 9 k-points, 13 steps) on 16 vCPUs (AMD EPYC), summing to 7.1 min.", "r²SCAN single point, 16 runs: from 17 s (36 atoms, 12 k-points, cell with vacuum) to 5.2 min (90 atoms, 56 k-points, cell with vacuum) on 16 vCPUs (AMD EPYC), summing to 19 min.", "r²SCAN single point, 9 runs: from 8 s (18 atoms, 56 k-points) to 30 s (36 atoms, 8 k-points, cell with vacuum) on 4 vCPUs (AMD EPYC), summing to 2.9 min.", "r²SCAN single point with band energies, 4 runs (cell with vacuum): from 34 s (54 atoms, 12 k-points, bands at 21 k-points) to 2.5 min (72 atoms, 12 k-points, bands at 20 k-points) on 16 vCPUs, summing to 5.3 min.", "r²SCAN single point with band energies, 2 runs (18 atoms, bands at 1 k-point): 5 s (30 k-points) and 8 s (48 k-points) on 4 vCPUs (AMD EPYC).", "HSE06 single point with band energies (18 atoms, 48 k-points, bands at 1 k-point): 17 s on 16 vCPUs (AMD EPYC).", "HSE06 single point, 4 runs (cell with vacuum): from 5.5 min (36 atoms, 4 k-points) to 74 min (72 atoms, 4 k-points) on 16 vCPUs (AMD EPYC), summing to 94 min.", "Together these used 42 vCPU-hours.", "These runs were for 7 cuts of its faces together."]}}